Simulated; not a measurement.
{"formula": "Nb4CS5", "space_group": "C2/m", "property": "orbital make-up of the electronic states", "method": {"name": "r²SCAN, with Löwdin's projections of the states", "program": "our DFT code", "known_error": "In our tests on 61 crystals, our DFT code and VASP agreed within 0.05 eV on a centre and 1 point on a share nine times in ten, but another choice of orbitals often changes a share by 10 to 60% of itself, and typically moves a centre by 0.1 eV, or by 0.3 for an early metal's d and 0.7 for a metal's p."}, "notes": ["Our DFT code projects the states on free atoms' orbitals, made orthogonal by Löwdin's method, and our own script averages over energy, so counts and shares are approximate.", "A shell's centre is the mean energy of the middle 80% of its filled states, over all its element's atoms, and its marks are the means around their 10% and 90% points. Its count includes its share of the bonds, so a formally empty shell has one too.", "Energies are from the Fermi level, and states are counted down to −17 eV. A shell may have gaps between its marks, so its centre is a mean and needn't be a level. Weight in a distant band can pull a mark far out, and the centre too.", "Densities of states are of both spins, and are converged to about 5%, except beside narrow peaks and in dips. Those at the Fermi level are averaged over about 0.1 eV, so beside a steep edge they take in its tail.", "The rest of the states lies in shells that aren't named, such as most elements' outer s, or in no orbital, as between the atoms. Most metals' empty p shells aren't projected on, so their neighbours' counts and shares take in part of that weight."], "structure": {"cell": {"a": 15.269, "b": 3.377, "c": 6.933, "beta": 103.23}, "sites": [["Nb", "4i", 0.1424, 0, 0.0746], ["Nb", "4i", 0.4988, 0, 0.2119], ["C", "2a", 0, 0, 0], ["S", "2c", 0, 0, 0.5], ["S", "4i", 0.329, 0, 0.1678], ["S", "4i", 0.3381, 0, 0.6616]], "relaxed_in": "r²SCAN", "starting_structure": "a calculated one from the Alexandria database"}, "values": {"filled_shells": {"Nb 4d": {"electrons_per_atom": 4.0, "centre_eV": null, "lower_mark_eV": null, "upper_mark_eV": -1.1}, "C 2p": {"electrons_per_atom": 3.2, "centre_eV": -5.25, "lower_mark_eV": -6.6, "upper_mark_eV": -3.8}, "S 3p": {"electrons_per_atom": 4.5, "centre_eV": -4.08, "lower_mark_eV": -6.1, "upper_mark_eV": -1.9}}, "states_at_the_fermi_level_per_eV_per_atom": 0.2, "mean_states_per_eV_per_atom_in_ranges_from_the_fermi_level": {"−1.5 to 0 eV": 0.25, "−0.3 to 0 eV": 0.2, "0 to 0.3 eV": 0.23, "0 to 1.5 eV": 0.71}, "shares_at_the_fermi_level_percent": {"Nb 4d": 73, "S 3p": 21, "C 2p": 1, "the rest": 5}, "states_at_the_fermi_level_per_eV_per_atom_of_its_element": {"Nb 4d": 0.36, "C 2p": 0.029, "S 3p": 0.082}}, "ground_state": {"method": "r²SCAN", "program": "our DFT code", "energy_above_hull_meV_per_atom": 57, "magnetic_order": "none"}, "notes_on_the_results": {"notes": ["Part of Nb 4d lies far down, among the s bands, which pull its lower mark down to −9.8 eV, and can pull its centre too, which comes out at −4.13 eV, so neither is given as a value.", "Within 1.5 eV of the Fermi level the density of states, per eV and atom and averaged over about 0.1 eV, is highest (1.08) at +1.15 eV. Within 1.5 eV of the Fermi level it is lowest (0.18) at −0.45 eV."]}, "run_times": {"this_property": ["Our DFT code, r²SCAN single point with density of states (10 atoms, 726 k-points, 4,000-point k-mesh for the density of states): 59 s on 16 vCPUs (AMD EPYC)."]}}